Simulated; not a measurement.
{"formula": "BaEu2VO5", "space_group": "Immm", "property": "magnetic ordering temperature, exchange couplings and magnons", "method": {"name": "r²SCAN+U (U = 5.4 eV on Eu and 1 eV on V) linear response, with a classical Monte Carlo", "program": "The DFT code and UppASD 6.0.2", "known_error": "Our tests had too few crystals with such spins to give its error."}, "notes": ["These values belong to the calculated collinear order, which may well not be the real one, and another order would have others.", "The spins are turned slightly, with all the electrons free to relax, and the energy is mapped on E = −Σ J e·e over pairs of unit vectors, so a positive J favours parallel spins.", "The response is on a k-mesh of 972 points, with 102 empty bands and a smearing of 0.1 eV.", "The Curie–Weiss temperature is much rougher than an ordering temperature, and can have the wrong sign where couplings compete.", "The remaining notes are on the crystal's structure and ground state.", "r²SCAN puts Eu's filled 4f levels too high, which narrows the gap of a compound of divalent Eu or closes it, and its volume can be 5% too small. It also binds trivalent Eu too weakly, by about 0.6 eV for each Eu atom beyond its usual error, in our test against measurement.", "r²SCAN+U can choose the wrong magnetic order, or give one to a crystal that really has none."], "caution": "Some of these results are doubtful; see the notes after them.", "values": {"curie_temperature_K": null}, "structure": {"cell": {"a": 3.786, "b": 5.937, "c": 11.607}, "sites": [["Ba", "2a", 0, 0, 0], ["Eu", "4j", 0.5, 0, 0.2887], ["V", "2c", 0.5, 0.5, 0], ["O", "2d", 0.5, 0, 0.5], ["O", "8l", 0, 0.2345, 0.3659]], "relaxed_in": "r²SCAN+U (U = 1 eV on V)", "starting_structure": "a calculated one, made by putting other elements into a structure from the Materials Project or the Crystallography Open Database and relaxing it with the learned potential PET-OMat"}, "ground_state": {"method": "r²SCAN+U", "program": "dft", "energy_above_hull_meV_per_atom": 0, "magnetic_order": "ferromagnetic", "kind_of_order_is_decided_in_this_method": false}, "notes_on_the_results": {"notes": ["None of the figures below is given as a value, since its Eu has the moment of the trivalent ion, whose real orbital moment cancels its spin, so that the real crystal may lack the model's spins on Eu.", "An oxide or a halide without a gap is often a false metal, whose couplings can be far from the real crystal's.", "In this calculation it is a metal. Its spins are Eu 6.67 and V 1.64 μB, with what they induce around them.", "The chief couplings in meV, each with the first atom's number of such neighbours: Eu–V +3.2 (2 at 3.10 Å), −0.14 (2 at 4.48 Å); Eu–Eu +0.9 (4 at 3.63 Å), +2.1 (2 at 3.79 Å); V–V +32.8 (2 at 3.79 Å), −1.2 (2 at 5.94 Å).", "All of one atom's couplings add up to: Eu +15.4, V +74.5 meV. The model fades them out between 7 and 14 Å, and each sum is of the faded ones, though the chief couplings are given whole.", "In the model this order is stable against every small turn, so no spiral, canting or other order lies lower.", "In a classical Monte Carlo (UppASD) it orders at 46 K, against 256 K in mean field. Its couplings of over a twentieth of the strongest join the spins only into chains. The Monte Carlo's figure then rests on what little holds the order together, and on the shape of the sample that was simulated, so it isn't given as a value. Whether and where the real crystal orders would also depend on quantum fluctuations and on the anisotropy, which is left out. The Curie–Weiss temperature is +52 K.", "Magnons, by UppASD's linear spin-wave theory without anisotropy: their band is 177 meV wide, and the stiffness D of ħω = Dq² is 7.6 meV Å², the geometric mean of three principal values that run from 0.72 to 73. That is an exchange stiffness A of 0.35 pJ/m. The higher magnons would be broadened by the electrons' spin flips.", "The remaining notes are on the crystal's structure and ground state.", "The lowest calculated mixture of competing phases rests on the fitted energy of V, with which that metal's compounds are usually off by 0.1 eV for each of its atoms, and seldom by over 0.3. Alloys and other metal-rich compounds of V are left out in r²SCAN+U, and one of them might lower the mixture.", "Its Eu has a moment of about 6 μB, which marks it as trivalent, or nearly so. The real trivalent ion has no moment in its ground state, since its orbital moment, which is left out here, cancels its spin. r²SCAN+U also puts its one empty majority-spin 4f level at or just above the Fermi level, which closes any real gap or makes it far too narrow.", "The magnetic order is undecided, since the lowest states are too close to rank with confidence.", "The crystal comes out as a metal with its U, which suits insulators: a U favours moments, and an order of charges or orbitals that would open a gap can be missed."]}, "run_times": {"this_property": ["r²SCAN+U single point (9 atoms, 128 k-points, spin-polarised, light settings): 35 s on 4 vCPUs (AMD EPYC).", "r²SCAN+U single point with exchange couplings (9 atoms, 972 k-points, spin-polarised): 29 min on 16 vCPUs (AMD EPYC).", "UppASD, classical Heisenberg Monte Carlo temperature scan with the model's ground state and spin waves (3 spins and 382 couplings per cell, supercells of some thousands of spins): 19 s on 16 vCPUs (AMD EPYC).", "Together these used 7.7 vCPU-hours."]}}